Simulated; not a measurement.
{"formula": "ErGa2", "space_group": "P6/mmm", "property": "orbital make-up of the electronic states", "method": {"name": "r²SCAN, with Löwdin's projections of the states", "program": "our DFT code", "known_error": "In our tests on 61 crystals, our DFT code and VASP agreed within 0.05 eV on a centre and 1 point on a share nine times in ten, but another choice of orbitals often changes a share by 10 to 60% of itself, and typically moves a centre by 0.1 eV, or by 0.3 for an early metal's d and 0.7 for a metal's p."}, "notes": ["Our DFT code projects the states on free atoms' orbitals, made orthogonal by Löwdin's method, and our own script averages over energy, so counts and shares are approximate.", "A shell's centre is the mean energy of the middle 80% of its filled states, over all its element's atoms, and its marks are the means around their 10% and 90% points. Its count includes its share of the bonds, so a formally empty shell has one too.", "Energies are from the Fermi level, and states are counted down to −17 eV. A shell may have gaps between its marks, so its centre is a mean and needn't be a level. Weight in a distant band can pull a mark far out, and the centre too.", "Densities of states are of both spins, and are converged to about 5%, except beside narrow peaks and in dips. Those at the Fermi level are averaged over about 0.1 eV, so beside a steep edge they take in its tail.", "The rest of the states lies in shells that aren't named, such as most elements' outer s, or in no orbital, as between the atoms. Most metals' empty p shells aren't projected on, so their neighbours' counts and shares take in part of that weight.", "The d shell of Er is wide enough to take in part of the neighbours' states, so its weight in the filled states and at the Fermi level can be too high.", "The remaining notes are on the crystal's structure and ground state.", "Er is calculated as trivalent, with its 4f electrons held in the core, so their moment and levels are left out. Its PAW file is pslibrary's, regenerated with an added f projector that was set by agreement with VASP."], "caution": "The crystal's structure or ground state is in some doubt; see the notes after the results.", "values": {"filled_shells": {"Er 5d": {"electrons_per_atom": 2.0, "centre_eV": -2.21, "lower_mark_eV": -7.3, "upper_mark_eV": -0.3}, "Ga 4s": {"electrons_per_atom": 0.9, "centre_eV": -7.41, "lower_mark_eV": -9.8, "upper_mark_eV": -3.6}, "Ga 4p": {"electrons_per_atom": 2.4, "centre_eV": -3.02, "lower_mark_eV": -7.6, "upper_mark_eV": -0.8}}, "states_at_the_fermi_level_per_eV_per_atom": 0.34, "mean_states_per_eV_per_atom_in_ranges_from_the_fermi_level": {"−1.5 to 0 eV": 0.51, "−0.3 to 0 eV": 0.35, "0 to 0.3 eV": 0.33, "0 to 1.5 eV": 0.23}, "shares_at_the_fermi_level_percent": {"Er 5d": 64, "Ga 4p": 31, "Ga 4s": 2, "the rest": 3}, "states_at_the_fermi_level_per_eV_per_atom_of_its_element": {"Er 5d": 0.66, "Ga 4s": 0.012, "Ga 4p": 0.16}}, "structure": {"cell": {"a": 4.152, "c": 4.053}, "sites": [["Er", "1a", 0, 0, 0], ["Ga", "2d", "1/3", "2/3", 0.5]], "relaxed_in": "r²SCAN", "starting_structure": "a measured one from the Crystallography Open Database"}, "ground_state": {"method": "r²SCAN", "program": "our DFT code", "energy_above_hull_meV_per_atom": 0, "magnetic_order_without_4f_moments": "none"}, "notes_on_the_results": {"notes": ["Within 1.5 eV of the Fermi level the density of states, per eV and atom and averaged over about 0.1 eV, is highest (0.63) at −0.65 eV. Within 1.5 eV of the Fermi level it is lowest (0.095) at +1.35 eV.", "The remaining notes are on the crystal's structure and ground state.", "Learned potentials relaxed some other structures of this formula and put them higher, and DFT didn't calculate them, so one may still be lower."]}, "run_times": {"this_property": ["Our DFT code, r²SCAN single point with density of states (3 atoms, 900 k-points, 5,184-point k-mesh for the density of states): 12 s on 4 vCPUs (AMD EPYC)."]}}